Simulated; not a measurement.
{"formula": "KNaMg2Si4O10F2", "space_group": "C2/m", "property": "infrared spectrum", "method": {"name": "r²SCAN, from the harmonic vibrations at Γ and the Born charges", "program": "dft", "known_error": "In our tests of r²SCAN on 200 measured infrared and Raman lines of 41 crystals, half of the frequencies were within 1.6% and nine in ten within 7%, soft ones worst, but no intensity was compared with a measurement."}, "notes": ["By symmetry, the optical modes are 14Ag + 13Bg, seen in Raman spectra alone; and 13Au + 17Bu, seen in infrared spectra alone.", "Only a few kinds of bond are examined in naming a mode's motion, so it may also stretch others.", "The lines are at their harmonic, transverse frequencies. Stability away from Γ wasn't calculated. Intensities are areas, averaged over directions and for a mole of the formula as it's written. A relative one has the largest as 100, and is null where symmetry forbids the line. Brackets give the direction of the field that is absorbed. Only the main shares of the kinetic energy are given.", "The remaining notes are on the crystal's structure and ground state.", "The gap in r²SCAN is typically 20 to 30% too narrow, by our tests."], "caution": "Some of these results are doubtful; see the notes after them.", "structure": {"cell": {"a": 5.291, "b": 9.079, "c": 10.238, "beta": 101.25}, "sites": [["K", "2a", 0, 0, 0], ["Na", "2d", 0, 0.5, 0.5], ["Mg", "4h", 0, 0.1659, 0.5], ["Si", "8j", 0.0816, 0.33, 0.2259], ["O", "4i", 0.447, 0, 0.8307], ["O", "8j", 0.1407, 0.3187, 0.3833], ["O", "8j", 0.1909, 0.2473, 0.8403], ["F", "4i", 0.0945, 0, 0.3913]], "relaxed_in": "r²SCAN", "starting_structure": "a calculated one from the Materials Project"}, "values": {"infrared_active_lines": 30, "strongest_line_cm-1": 934, "its_intensity_km_per_mol": 2495, "total_intensity_km_per_mol": 11423, "highest_polar_longitudinal_frequency_cm-1": 1144, "lines": [{"frequency_cm-1": 75, "symmetry": "Bu (⊥ b)", "relative_intensity": 2, "raman_active": false, "kinetic_energy": "K 88%"}, {"frequency_cm-1": 86, "symmetry": "Au (∥ b)", "relative_intensity": 2, "raman_active": false, "kinetic_energy": "K 90%"}, {"frequency_cm-1": 95, "symmetry": "Bg", "relative_intensity": null, "raman_active": true, "kinetic_energy": "O 53%, Si 47%"}, {"frequency_cm-1": 96, "symmetry": "Ag", "relative_intensity": null, "raman_active": true, "kinetic_energy": "O 69%, Si 30%"}, {"frequency_cm-1": 99, "symmetry": "Bu (⊥ b)", "relative_intensity": 3, "raman_active": false, "kinetic_energy": "K 74%, O 20%"}, {"frequency_cm-1": 105, "symmetry": "Ag", "relative_intensity": null, "raman_active": true, "kinetic_energy": "O 83%, Si 17%"}, {"frequency_cm-1": 108, "symmetry": "Bu (⊥ b)", "relative_intensity": 0, "raman_active": false, "kinetic_energy": "O 81%, K 17%"}, {"frequency_cm-1": 126, "symmetry": "Bu (⊥ b)", "relative_intensity": 0, "raman_active": false, "kinetic_energy": "Na 31%, F 26%, O 19%"}, {"frequency_cm-1": 158, "symmetry": "Au (∥ b)", "relative_intensity": 0, "raman_active": false, "kinetic_energy": "O 35%, Mg 21%, Si 18%"}, {"frequency_cm-1": 193, "symmetry": "Bu (⊥ b)", "relative_intensity": 0, "raman_active": false, "kinetic_energy": "O 40%, Na 26%"}, {"frequency_cm-1": 195, "symmetry": "Ag", "relative_intensity": null, "raman_active": true, "kinetic_energy": "O 53%, Si 35%"}, {"frequency_cm-1": 212, "symmetry": "Bu (⊥ b)", "relative_intensity": 0, "raman_active": false, "kinetic_energy": "F 51%, O 19%"}, {"frequency_cm-1": 247, "symmetry": "Bg", "relative_intensity": null, "raman_active": true, "kinetic_energy": "Mg 53%, F 30%"}, {"frequency_cm-1": 250, "symmetry": "Ag", "relative_intensity": null, "raman_active": true, "kinetic_energy": "F 86%"}, {"frequency_cm-1": 283, "symmetry": "Ag", "relative_intensity": null, "raman_active": true, "kinetic_energy": "O 86%"}, {"frequency_cm-1": 286, "symmetry": "Bu (⊥ b)", "relative_intensity": 0, "raman_active": false, "kinetic_energy": "O 49%, Na 35%"}, {"frequency_cm-1": 288, "symmetry": "Au (∥ b)", "relative_intensity": 0, "raman_active": false, "kinetic_energy": "Na 46%, O 31%"}, {"frequency_cm-1": 299, "symmetry": "Bg", "relative_intensity": null, "raman_active": true, "kinetic_energy": "O 49%, F 37%"}, {"frequency_cm-1": 326, "symmetry": "Bu (⊥ b)", "relative_intensity": 7, "raman_active": false, "kinetic_energy": "F 56%, O 17%, Mg 17%"}, {"frequency_cm-1": 327, "symmetry": "Bg", "relative_intensity": null, "raman_active": true, "kinetic_energy": "O 80%"}, {"frequency_cm-1": 332, "symmetry": "Ag", "relative_intensity": null, "raman_active": true, "kinetic_energy": "F 66%, O 19%, Mg 15%"}, {"frequency_cm-1": 333, "symmetry": "Au (∥ b)", "relative_intensity": 0, "raman_active": false, "kinetic_energy": "O 61%, Na 21%"}, {"frequency_cm-1": 338, "symmetry": "Bu (⊥ b)", "relative_intensity": 2, "raman_active": false, "kinetic_energy": "Na 65%, O 26%"}, {"frequency_cm-1": 348, "symmetry": "Bg", "relative_intensity": null, "raman_active": true, "kinetic_energy": "Mg 41%, Si 34%, O 21%"}, {"frequency_cm-1": 365, "symmetry": "Ag", "relative_intensity": null, "raman_active": true, "kinetic_energy": "O 77%"}, {"frequency_cm-1": 375, "symmetry": "Au (∥ b)", "relative_intensity": 11, "raman_active": false, "kinetic_energy": "O 31%, Mg 24%, Si 22%"}, {"frequency_cm-1": 385, "symmetry": "Au (∥ b)", "relative_intensity": 2, "raman_active": false, "kinetic_energy": "O 62%, F 23%"}, {"frequency_cm-1": 388, "symmetry": "Bg", "relative_intensity": null, "raman_active": true, "kinetic_energy": "O 41%, Mg 31%, F 21%"}, {"frequency_cm-1": 410, "symmetry": "Bu (⊥ b)", "relative_intensity": 0, "raman_active": false, "kinetic_energy": "O 54%, Mg 34%"}, {"frequency_cm-1": 424, "symmetry": "Au (∥ b)", "relative_intensity": 12, "raman_active": false, "kinetic_energy": "Mg 34%, Si 26%, O 17%"}, {"frequency_cm-1": 433, "symmetry": "Ag", "relative_intensity": null, "raman_active": true, "kinetic_energy": "Mg 68%, F 21%"}, {"frequency_cm-1": 441, "symmetry": "Bu (⊥ b)", "relative_intensity": 27, "raman_active": false, "kinetic_energy": "Mg 57%, O 24%, F 15%"}, {"frequency_cm-1": 448, "symmetry": "Bg", "relative_intensity": null, "raman_active": true, "kinetic_energy": "O 37%, Mg 36%, Si 26%"}, {"frequency_cm-1": 453, "symmetry": "Ag", "relative_intensity": null, "raman_active": true, "kinetic_energy": "O 76%, Si 23%"}, {"frequency_cm-1": 457, "symmetry": "Bu (⊥ b)", "relative_intensity": 39, "raman_active": false, "kinetic_energy": "O 75%"}, {"frequency_cm-1": 465, "symmetry": "Bg", "relative_intensity": null, "raman_active": true, "kinetic_energy": "O 57%, Si 23%"}, {"frequency_cm-1": 466, "symmetry": "Au (∥ b)", "relative_intensity": 37, "raman_active": false, "kinetic_energy": "O 71%, Si 22%"}, {"frequency_cm-1": 489, "symmetry": "Ag", "relative_intensity": null, "raman_active": true, "kinetic_energy": "O 90%"}, {"frequency_cm-1": 491, "symmetry": "Bu (⊥ b)", "relative_intensity": 19, "raman_active": false, "kinetic_energy": "O 83%"}, {"frequency_cm-1": 529, "symmetry": "Bg", "relative_intensity": null, "raman_active": true, "kinetic_energy": "O 91%"}, {"frequency_cm-1": 531, "symmetry": "Au (∥ b)", "relative_intensity": 1, "raman_active": false, "kinetic_energy": "O 97%"}, {"frequency_cm-1": 690, "symmetry": "Ag", "relative_intensity": null, "raman_active": true, "kinetic_energy": "O 78%, Si 21%"}, {"frequency_cm-1": 693, "symmetry": "Bu (⊥ b)", "relative_intensity": 4, "raman_active": false, "kinetic_energy": "O 61%, Si 26%"}, {"frequency_cm-1": 738, "symmetry": "Bu (⊥ b)", "relative_intensity": 1, "raman_active": false, "kinetic_energy": "Si 84%, O 16%", "motion": "stretches Si–O"}, {"frequency_cm-1": 749, "symmetry": "Au (∥ b)", "relative_intensity": 0, "raman_active": false, "kinetic_energy": "Si 85%, O 15%", "motion": "stretches Si–O"}, {"frequency_cm-1": 753, "symmetry": "Ag", "relative_intensity": null, "raman_active": true, "kinetic_energy": "Si 82%, O 18%", "motion": "stretches Si–O"}, {"frequency_cm-1": 766, "symmetry": "Bg", "relative_intensity": null, "raman_active": true, "kinetic_energy": "Si 83%, O 17%", "motion": "stretches Si–O"}, {"frequency_cm-1": 933, "symmetry": "Ag", "relative_intensity": null, "raman_active": true, "kinetic_energy": "O 75%, Si 25%", "motion": "stretches Si–O"}, {"frequency_cm-1": 934, "symmetry": "Bu (⊥ b)", "relative_intensity": 100, "raman_active": false, "kinetic_energy": "O 75%, Si 25%", "motion": "stretches Si–O"}, {"frequency_cm-1": 945, "symmetry": "Bg", "relative_intensity": null, "raman_active": true, "kinetic_energy": "O 76%, Si 24%", "motion": "stretches Si–O"}, {"frequency_cm-1": 946, "symmetry": "Au (∥ b)", "relative_intensity": 98, "raman_active": false, "kinetic_energy": "O 76%, Si 24%", "motion": "stretches Si–O"}, {"frequency_cm-1": 980, "symmetry": "Au (∥ b)", "relative_intensity": 0, "raman_active": false, "kinetic_energy": "O 83%, Si 17%", "motion": "stretches Si–O"}, {"frequency_cm-1": 991, "symmetry": "Bg", "relative_intensity": null, "raman_active": true, "kinetic_energy": "O 89%", "motion": "stretches Si–O"}, {"frequency_cm-1": 1053, "symmetry": "Bu (⊥ b)", "relative_intensity": 82, "raman_active": false, "kinetic_energy": "O 59%, Si 41%", "motion": "stretches Si–O"}, {"frequency_cm-1": 1064, "symmetry": "Au (∥ b)", "relative_intensity": 3, "raman_active": false, "kinetic_energy": "O 78%, Si 22%", "motion": "stretches Si–O"}, {"frequency_cm-1": 1071, "symmetry": "Bg", "relative_intensity": null, "raman_active": true, "kinetic_energy": "O 74%, Si 26%", "motion": "stretches Si–O"}, {"frequency_cm-1": 1148, "symmetry": "Ag", "relative_intensity": null, "raman_active": true, "kinetic_energy": "O 58%, Si 42%", "motion": "stretches Si–O"}]}, "ground_state": {"method": "r²SCAN", "program": "dft", "energy_above_hull_meV_per_atom": 0, "magnetic_order": "none"}, "notes_on_the_results": {"notes": ["The second strongest line, at 946 cm⁻¹, is 98% as strong as the strongest, so a small error could make them change places.", "The Born charges, as means over directions and each element's atoms, are 1.25 for K, 0.99 for Na, 1.99 for Mg, 3.14 for Si, −1.66 for O and −1.08 for F. A line's dipole needn't follow from the mean Born charges, since their principal values run from −2.85 to −1.13 for O."]}, "run_times": {"this_property": ["r²SCAN DFPT Γ-point phonons, permittivity and Born charges with their ground state (20 atoms, 45 k-points, further k-points of its own for the field's response): 96 s on 4 vCPUs (Intel Xeon 6975P-C)."]}}